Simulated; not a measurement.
{"formula": "AuSnGeAs", "space_group": "R3m", "property": "optical response and colour of a metal", "method": {"name": "r²SCAN+rVV10", "program": "dft", "known_error": "In our tests on 21 metals, its reflectance near 633 nm missed the measured one by 4 percentage points in the median, but by 19 to 28 in copper, TiN and AuAl₂, and in an earlier test by 38 in VN."}, "notes": ["The spectrum is that of independent particles, without local fields or spin–orbit coupling. The free electrons' damping isn't calculated, but taken as 0.1 eV. The transitions between bands are smeared by 0.1 eV, and their lifetimes, which would smooth peaks and dips, are left out.", "A reflectance is a flat surface's at normal incidence, and the colour is that of its mirror reflection in daylight. They and ε are means over polarisations. The film is free-standing and has that mean ε, and the sunlight is AM1.5G. The sphere is far smaller than the wavelength, and a value for a range is a mean over photon energy. The dip is the lowest clear local minimum from 390 to 750 nm, and its place is only rough.", "r²SCAN+rVV10 puts the filled d bands of Au too high, so any transitions from them begin too low, in a true metal by some tenths of an eV.", "The lowest plasmon is taken as the first energy at which ε₁ rises through zero with an ε₂ under 2, or under 5 if that zero is sharp. The strongest peak of energy loss can lie far higher. Over 8 eV ε₁ often grazes zero, so the plasmon can be many eV wide, and another zero could have counted. Its energy hasn't been tested against measurement."], "values": {"unscreened_plasma_energy_of_free_electrons_eV": 4.87, "least_unscreened_plasma_energy_over_polarisations_eV": 4.5, "polarisation_of_plasmon_and_onset": "across c", "lowest_plasmon_eV": 13.13, "interband_onset_eV": null, "reflectance_percent": {"450 nm": 39, "550 nm": 45, "633 nm": 43, "650 nm": 43}, "permittivity_at_633_nm": {"ε1": 3.3, "ε2": 14}, "dip_in_reflectance": {"wavelength_nm": 430, "reflectance_percent": 38}, "interband_ε2": {"0.5 eV": 9.4, "0.75 eV": 17, "1 eV": 21, "1.25 eV": 18, "1.5 eV": 15, "2 eV": 14, "3 eV": 12, "5 eV": 7.4}, "colour_CIELAB": {"L*": 72, "a*": -4, "b*": 4, "C*": 6}, "sunlight_absorbed_by_an_opaque_piece_percent": 49, "daylight_through_a_10_nm_film_percent": 30, "width_of_hyperbolic_range_eV": 0.0, "absorption_of_a_small_sphere_in_water_um2_per_um3": {"400 to 700 nm": 16, "700 to 1350 nm": 8.7}, "mean_interband_ε2_from_800_to_2500_nm": 17}, "structure": {"cell": {"a": 3.855, "c": 23.494}, "sites": [["Au", "3a", 0, 0, 0], ["Sn", "3a", 0, 0, 0.3967], ["Ge", "3a", 0, 0, 0.8955], ["As", "3a", 0, 0, 0.5139]], "relaxed_in": "r²SCAN+rVV10", "starting_structure": "a calculated one from the Alexandria database"}, "ground_state": {"method": "r²SCAN+rVV10", "program": "dft", "energy_above_hull_meV_per_atom": 126, "magnetic_order": "none"}, "notes_on_the_results": {"notes": ["The free electrons' plasma energy is 4.87 eV (5.1 across c and 4.5 along c). The plasmon is given for light polarised across c, where the crystal conducts best. That polarisation's ε₁ first rises through zero at 1.62 eV, but with an ε₂ of 11 that is too damped to count as a plasmon. The lowest zero that is sharp, or has little loss, is the plasmon at 13.13 eV.", "Up to 8 eV, the mean ε₂ of the transitions between bands has local peaks of 21 at 1.0 eV and 15 at 3.4 eV. For light polarised across c, the ε₂ of the transitions between bands is already over 1 at 0.3 eV, the lowest energy that is looked at, so no onset is given. A clear window, in which it stays under 1 just above the plasmon, is looked for only where the plasmon lies under 5 eV.", "At 633 nm, by axis, ε is 3.3 + 11i across c and 3.3 + 21i along c. Depending on the polarisation, it reflects 38% across c and 52% along c, a contrast of 13 points by the unrounded values.", "The absorption of a small sphere of it in water has no strong, clear peak between 0.5 and 5 eV, but rises to 69 μm² per μm³ by 5 eV. The sphere's plasmon needs ε₁ near −3.5 and a small ε₂.", "From 0.84 eV to 1.61 eV, ε₁ is negative for one polarisation and positive for another, and that is the widest of several such stretches. But to count as hyperbolic it has to be larger in size than ε₂ in both, and no such range is 0.05 eV wide. Within that stretch it comes nearest at 1.04 eV, where ε is −11 + 19i across c and 8.2 + 29i along c.", "The remaining notes are on the crystal's structure and ground state.", "The crystal's relaxation began in space group Cm with 4 atoms in the primitive cell, and ended within 0.03 Å of the higher symmetry of space group R3m."]}, "run_times": {"this_property": ["r²SCAN+rVV10 single point with independent-particle optics (4 atoms, 605 k-points, 61 bands, k·p interpolation between the k-points): 84 s on 4 vCPUs (Intel Xeon)."]}}